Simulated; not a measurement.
{"formula": "AgC2N3", "space_group": "Pnma", "property": "surface energy and band edges", "of": {"face": "(0 0 1)", "termination": "N, with CN at 0.12 Å and AgC at 0.91 Å beneath it as cut"}, "method": {"name": "r²SCAN+rVV10 on a slab, with HSE06 for the band edges that are marked so", "program": "dft", "known_error": "In our tests on ten faces, ionisation energies were on average 0.4 eV off in HSE06 and 0.8 in r²SCAN, and up to 1.1 and 1.7 too low (MgO), and seven faces' affinities 0.3 and 0.4 eV off on average, and up to 0.9 and 1.2; the surface energy is untested."}, "notes": ["The band edges are the crystal's own, and leave out the face's states in the gap.", "Layers, chains or molecules can stay where the learned potential left them, with forces under the limit, so the outer atoms' moves are unsure.", "The cut isn't flat, but goes round some atoms.", "The cut breaks only long contacts, 14.7 Ag–N (2.91 to 2.93 Å) per nm², for the two new faces together.", "The slab is bare and stoichiometric. A learned potential (PET-OMat) chose its cut and starting positions, from which r²SCAN+rVV10 relaxed it, with its middle held. A reconstruction may have been missed.", "The remaining notes are on the crystal's structure and ground state.", "The gap in r²SCAN+rVV10 is typically 20 to 30% too narrow, by our tests."], "caution": "The crystal's structure or ground state is in some doubt; see the notes after the results.", "structure": {"cell": {"a": 16.017, "b": 3.399, "c": 6.049}, "sites": [["Ag", "4c", 0.0815, 0.25, 0.103], ["C", "4c", 0.2753, 0.25, 0.9806], ["C", "4c", 0.4109, 0.25, 0.1092], ["N", "4c", 0.2025, 0.25, 0.972], ["N", "4c", 0.3553, 0.25, 0.9564], ["N", "4c", 0.4675, 0.25, 0.2307]], "relaxed_in": "r²SCAN+rVV10", "starting_structure": "a calculated one from the Materials Project", "slab": {"atoms": 72, "thickness_A": 18.1, "surface_cell": {"a": 3.4, "b": 16.02, "gamma": 90.0}}}, "values": {"surface_energy_J_per_m2": 0.23, "ionisation_energy_eV": 6.53, "electron_affinity_eV": 2.76, "ionisation_energy_hse06_eV": 7.09, "electron_affinity_hse06_eV": 2.39, "gap_at_face_eV": 3.53, "filled_surface_states_above_valence_top_eV": 0.24, "tensile_surface_stress_averaged_over_directions_N_per_m": 0.1, "outer_atoms_move_out_from_slab_middle_A": {"N": -0.02}}, "ground_state": {"method": "r²SCAN+rVV10", "program": "dft", "energy_above_hull_meV_per_atom": 423, "magnetic_order": "none"}, "notes_on_the_results": {"notes": ["The remaining notes are on the crystal's structure and ground state.", "Another structure of this formula, one from the Materials Project in space group P3_121, lies 11 meV per atom below the crystal."]}, "run_times": {"this_property": ["The learned potential PET-OMat, first guess at the structure, which DFT may not use (24 atoms): 15 s on 4 vCPUs (AMD EPYC).", "The learned potential PET-OMat, screening and relaxations of candidate slabs, 3 runs (at most 128 atoms): from 3.9 min (1 face) to 15 min (12 faces) on 16 vCPUs (AMD EPYC), summing to 23 min.", "r²SCAN+rVV10 relaxation in a fixed cell, 6 runs (cell with vacuum): from 18 s (72 atoms, 5 k-points, 5 steps) to 64 s (144 atoms, 3 k-points, 8 steps) on 16 vCPUs (AMD EPYC), summing to 4.1 min.", "r²SCAN+rVV10 single point, 9 runs (cell with vacuum): from 9 s (48 atoms, 4 k-points) to 61 s (144 atoms, 8 k-points) on 16 vCPUs (AMD EPYC), summing to 4.3 min.", "r²SCAN+rVV10 single point, 3 runs (24 atoms): from 21 s (48 k-points) to 25 s (54 k-points) on 4 vCPUs (AMD EPYC), summing to 70 s.", "r²SCAN+rVV10 single point with band energies, 3 runs (cell with vacuum): from 52 s (72 atoms, 12 k-points, bands at 23 k-points) to 2.4 min (144 atoms, 8 k-points, bands at 14 k-points) on 16 vCPUs (AMD EPYC), summing to 5.6 min.", "r²SCAN+rVV10 single point with band energies, 2 runs (24 atoms, bands at 1 k-point): 10 s (18 k-points) and 14 s (24 k-points) on 4 vCPUs (AMD EPYC).", "HSE06 single point with band energies (24 atoms, 18 k-points, bands at 6 k-points): 18 s on 16 vCPUs (AMD EPYC).", "HSE06 single point, 3 runs (cell with vacuum): from 43 s (48 atoms, 4 k-points) to 1.8 min (96 atoms, 2 k-points) on 16 vCPUs (AMD EPYC), summing to 4.0 min.", "Together these used 11 vCPU-hours.", "These runs were for 3 cuts of its faces together."]}}